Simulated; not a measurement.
{"formula": "GeO2", "space_group": "P3_121", "property": "relaxed structure and ground state", "method": {"name": "MS2", "program": "VASP 6.6.1", "in_general": "The crystal is relaxed with density functional theory in VASP, a plane-wave PAW code, using MS2, a meta-GGA functional, with spin. DFT starts from a learned potential's guess (PET-MAD or PET-OMat) where that lies near the starting structure, and from the starting structure too where the guess goes far. A few collinear magnetic orders are tried wherever a moment survives, and the relaxation keeps the starting symmetry unless such an order lowers it. All this is at 0 K, for perfectly ordered crystals, without zero-point energy, spin–orbit coupling, a Hubbard U or long-range dispersion forces. VASP gives the energies, forces and stresses, and our own optimiser moves the atoms and the cell, with the stress corrected for the finite cutoff. In our tests, runs on one structure settled in states up to 0.17 eV per atom apart, and volumes were up to 8% too small."}, "structure": {"cell": {"a": 4.979, "c": 5.683}, "sites": [["Ge", "3a", 0.4508, 0, "1/3"], ["O", "6c", 0.0888, 0.695, 0.4211]], "relaxed_in": "MS2", "starting_structure": "a measured one from the Crystallography Open Database", "before_relaxation": {"space_group": "P3_121", "cell": {"a": 4.989, "c": 5.653}, "sites": [["Ge", "3a", 0.4512, 0, "1/3"], ["O", "6c", 0.0952, 0.6978, 0.4238]]}}, "values": {"volume_Å3_per_atom": 13.55, "density_g_per_cm3": 4.27, "formation_energy_eV_per_atom": -1.707, "band_gap_eV": 3.82, "least_direct_gap_eV": 3.87, "magnetic_order": "none"}, "measured": ["Measured at 298 K: a = 4.989 Å and c = 5.653 Å (Lignie et al., Journal of Applied Crystallography, 2012; COD 2300365). The relaxed volume is 0.1% larger. In the measured cell, the relaxed fractional coordinates put every atom within 0.04 Å of its measured place."], "notes_on_the_results": {"notes": ["Relaxed GeO₂: space group P3_121, 9 atoms in the primitive cell, 13.55 Å³ per atom, 4.27 g/cm³", "Neighbours: Ge has 4 O (2 at 1.75 and 2 at 1.76 Å) [GeO₄ tetrahedron, angles 106 to 114°]. O has 2 Ge at 1.75 and 1.76 Å (128° apart). The shortest Ge–Ge distance is 3.16 Å.", "Formation energy: −1.707 eV per atom, from Ge (space group Fd-3m) and O₂ molecules.", "Magnetism: no moments survive from a start with parallel spins.", "Band gap (MS2): 3.82 eV, indirect, from K to Γ. The least direct gap is 3.87 eV, at Γ."]}, "run_times": {"this_calculation": ["VASP, MS2 single point, 2 runs (9 atoms): 2.5 min (4×4×4 k-mesh, spin-polarised, light settings) and 2.6 min (180 k-points) on 4 vCPUs (AMD EPYC).", "The learned potential PET-OMat, finite-difference Hessian to precondition DFT's relaxation (9 atoms): 10 s on 4 vCPUs (AMD EPYC).", "VASP, MS2 relaxation (9 atoms, 4×4×4 k-mesh, 4 steps): 4.1 min on 16 vCPUs (AMD EPYC).", "VASP, MS2 single point with band energies, 2 runs (9 atoms, 100 k-points): 1.7 min (bands at 23 k-points) and 2.8 min (bands at 98 k-points) on 16 vCPUs (AMD EPYC).", "Together these used 2.6 vCPU-hours."]}}